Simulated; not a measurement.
{"formula": "CsZn2SbBr8", "space_group": "R-3", "property": "refractive index and optical absorption", "method": {"name": "r²SCAN+rVV10 by independent particles, moved to HSE06's gap, without excitons, local fields, phonons or spin–orbit coupling", "program": "dft", "known_error": "In our tests on 54 crystals with direct gaps over 1.2 eV, it missed the refractive index measured below the gap by 3% on average, while Abbe numbers were about a quarter too high, and absorption near the edge was often only half the measured."}, "notes": ["If p, d or f levels of Sb form a band edge, spin–orbit coupling mixes them, which can brighten a weak or forbidden transition, though not one that parity forbids.", "The onsets share the error of HSE06's gap. In our tests on 31 oxides and halides of Zn, Cd, Ga, In, Ge, Sn or Sb, HSE06's gap was nearly always narrower than the measured one, by 0.55 eV on average.", "Coordinates of k are in the reciprocal axes of the conventional cell.", "The remaining notes are on the crystal's structure and ground state.", "The gap of a halide in r²SCAN+rVV10 is typically 25 to 35% too narrow, by our tests.", "With spin–orbit coupling a gap in r²SCAN+rVV10 is usually too narrow, so it needn't be nearer the real one than the gap without."], "caution": "Some of these results are doubtful; see the notes after them.", "values": {"refractive_index_at_long_wavelengths": 2.08, "electronic_permittivity": 4.31, "refractive_index_at_589_nm": 2.18, "refractive_index_at_589_nm_by_polarisation": {"across c": 2.18, "along c": 2.19}, "birefringence_at_long_wavelengths": 0.011, "birefringence_at_589_nm": 0.014, "abbe_number": 13, "onset_of_direct_absorption_at_1_per_μm_eV": 3.69, "onset_above_band_gap_eV": 0.19, "onset_of_direct_absorption_at_10_per_μm_eV": 3.81, "direct_absorption_at_589_nm_per_μm": 0, "efficiency_of_an_ideal_solar_cell_0.5_μm_thick_by_direct_absorption_percent": 0.6}, "structure": {"cell": {"a": 6.726, "c": 29.121}, "sites": [["Cs", "3a", 0, 0, 0], ["Zn", "6c", 0, 0, 0.2514], ["Sb", "3b", 0, 0, 0.5], ["Br", "6c", 0, 0, 0.3312], ["Br", "18f", -0.0006, 0.3174, 0.1109]], "relaxed_in": "r²SCAN+rVV10", "starting_structure": "a calculated one from the Alexandria database"}, "ground_state": {"method": "r²SCAN+rVV10", "program": "dft", "energy_above_hull_meV_per_atom": 41, "magnetic_order": "none"}, "notes_on_the_results": {"notes": ["Every transition is moved up by 0.64 eV, which makes the least direct gap 3.64 eV, as in HSE06. The band gap in HSE06 is 3.50 eV, and without phonons nothing is absorbed between the two.", "The transition across r²SCAN+rVV10's least direct gap, at the zone-boundary point k = (0, 0, 1.5), is weak: its Kane energy 2|p|²/m is 0.31 eV, as a mean over polarisations (0.46 across c and 0.00 along c). That is summed over the 2 transitions within about 0.03 eV of the lowest. The first transition at that point whose mean Kane energy is 1 eV or more lies 0.22 eV higher.", "The polarisations' onsets lie close together: their spread, from where one reaches 1 per μm to where all do, is 0.01 eV.", "Up to 11 eV, the mean ε₂, smoothed by 0.1 eV, has peaks of 7.4 at 4.1 eV, 4.7 at 5.4 eV and 4.7 at 9.6 eV.", "Spin–orbit coupling, which is left out, narrows the least direct gap by 0.33 eV, and may move the onsets by as much.", "The remaining notes are on the crystal's structure and ground state.", "The crystal's relaxation moved far from the starting structure."]}, "run_times": {"this_property": ["HSE06 single point with band energies (12 atoms, 32 k-points, bands at 2 k-points): 32 s on 16 vCPUs (Intel Xeon).", "r²SCAN+rVV10 single point with independent-particle optics (12 atoms, 49 k-points, 119 bands, k·p interpolation between the k-points): 94 s on 4 vCPUs (Intel Xeon).", "r²SCAN+rVV10 single point with independent-particle optics (12 atoms, 49 k-points, 1 k-point for the optics, 28 empty bands): 79 s on 4 vCPUs (Intel Xeon).", "Together these used 20 vCPU-minutes."]}}